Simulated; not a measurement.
{"formula": "InCrSbF6", "space_group": "P1", "property": "Mössbauer parameters", "of": {"nucleus": "121Sb"}, "method": {"name": "r²SCAN+rVV10", "program": "dft", "known_error": "In our tests its isomer shifts missed 16 measured ones by 0.5 mm/s on average, and its quadrupole couplings missed 83 measured ones of various elements, three of them Sb's, by 10% in the median."}, "notes": ["The parameters are for atoms at rest. Velocities are for the γ ray of 37.13 keV. They are calculated without the U, on the structure and in the magnetic order that r²SCAN+U+rVV10 gave. The coupling is eQVzz, for the ground level's tabulated quadrupole moment Q of −543 mb (Stone, IAEA, INDC(NDS)-0833, 2021).", "The hyperfine field rests on the calculated magnetic order, leaves out its orbital and dipolar parts, and isn't given as a value. At Sb in Pd₂MnSb it was 15% too large (Phys. Rev. C 13, OSTI 7362589).", "The isomer shift is against InSb, from the density at the nucleus by a straight line that is fitted to the measured shifts of 16 sites. In our tests that line put InSb itself at +0.47 mm/s, and not at zero. How well it ranks similar crystals hasn't been tested.", "Spin–orbit coupling is left out, which can move the gradients at and beside In and Sb. In our tests it moved some heavy elements' by next to nothing, and Bi's in Bi₂Se₃ by over half.", "The gradients are those of the magnetic state, whose order, uneven filling of the orbitals or slight distortion can give a site a gradient or an asymmetry that the structure's symmetry forbids.", "The remaining notes are on the crystal's structure and ground state.", "In our tests on five chlorides and bromides, the gap in r²SCAN with a U was up to 1.5 eV too narrow. We have tested no fluoride, whose gap may be several eV too narrow.", "r²SCAN+U+rVV10 can choose the wrong magnetic order, or give one to a crystal that really has none."], "caution": "The crystal's structure or ground state is in some doubt; see the notes after the results.", "values": {"sites": {"Sb": {"isomer_shift_mm_per_s": -7.14, "quadrupole_coupling_mm_per_s": 13.83, "Vzz_1e21_V_per_m2": -31.5, "asymmetry": 0.28, "Vzz_axis": "at 29° to its shortest bond (to F)", "contact_hyperfine_field_T": null}}}, "structure": {"cell": {"a": 4.595, "b": 5.529, "c": 6.039, "alpha": 110.47, "beta": 93.13, "gamma": 89.45}, "sites": [["In", "1a", 0, 0, 0], ["Cr", "1a", 0.572, 0.3093, 0.7004], ["Sb", "1a", 0.4927, 0.6747, 0.3376], ["F", "1a", 0.3752, 0.3063, 0.2938], ["F", "1a", 0.3557, 0.5721, 0.9405], ["F", "1a", 0.3783, 0.04, 0.7728], ["F", "1a", 0.7405, 0.5886, 0.6018], ["F", "1a", 0.795, 0.0264, 0.4836], ["F", "1a", 0.8381, 0.5346, 0.1654]], "relaxed_in": "r²SCAN+U+rVV10 (U = 1 eV on Cr)", "starting_structure": "a calculated one from the Alexandria database"}, "ground_state": {"method": "r²SCAN+U+rVV10", "program": "dft", "energy_above_hull_meV_per_atom": 259, "magnetic_order": "ferromagnetic", "kind_of_order_is_decided_in_this_method": false}, "notes_on_the_results": {"notes": ["At Sb the calculation gives a contact hyperfine field of +1.8 T, counted as positive along the crystal's net spin moment.", "By Löwdin's projections, Sb's valence shell holds 1.76 s and 1.51 p electrons, of which the p orbital along the axis of Vzz holds 0.64 electrons, and the two across it 0.44 each on average. These counts move charge from anions to cations, so they compare only between sites with like neighbours, and to about 0.03 electron. In our tests such counts followed large changes of a gradient, but not always those of about 10%. In a few test crystals an s electron was worth about −19 mm/s of shift, and a p electron +1.", "The remaining notes are on the crystal's structure and ground state.", "The crystal's relaxation moved far from the starting structure.", "The magnetic order is undecided, since the lowest states are too close to rank with confidence.", "The gap depends on the order: in r²SCAN+U+rVV10 and on the same k-points, another state, with opposed spins and no net moment, has a gap that is 0.28 eV wider.", "The electrons with a U may settle in several states, and this is the lowest that a search found in this cell."]}, "run_times": {"this_property": ["r²SCAN+rVV10 single point (9 atoms, 60 k-points, spin-polarised): 48 s on 4 vCPUs (AMD EPYC).", "r²SCAN+rVV10 single point, 2 runs (9 atoms, 280 k-points, spin-polarised): 43 to 46 s each on 16 vCPUs (AMD EPYC).", "r²SCAN+rVV10 single point with electric field gradients (9 atoms, 280 k-points, spin-polarised): 46 s on 16 vCPUs (AMD EPYC).", "Together these used 39 vCPU-minutes."]}}